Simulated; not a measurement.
{"material": "amorphous Ga₄₇Zn₂₇Al₁₄In₁₂ oxide", "family": "amorphous oxide semiconductors", "design": {"base": "Ga", "second": "Zn", "second_percent": 27, "third": "Al", "third_percent": 14, "fourth": "In", "fourth_percent": 12}, "nominal_atomic_percent": {"Al": 5.92, "Ga": 19.87, "In": 5.07, "O": 57.72, "Zn": 11.42}, "method": "One cell of this glass, which learned potentials quenched from the melt and DFT then relaxed. One cell's values scatter about the glass's. Springs kept the hot anions from pairing. So fast a quench leaves more disorder than a real glass has, and the composition may really crystallise or unmix. VASP then calculated the cells in r²SCAN+rVV10 at one k-point, without spin. A cell counts as relaxed if no force is over 0.15 eV/Å. A learned potential proposes how the ions follow a strain or a field, and directions in which it slides are pinned. That can leave one cell's modulus a fifth too high. The moduli are Voigt's averages, an upper bound. Neighbours are counted within 1.32 times the cation's usual distance to its three nearest anions, and their means are over the cations. The mean bond length averages each kind of bond's median. The formation energy is from the elements' crystals and molecules, whose runs had their own cutoff and k-meshes, with no correction. The electrons' responses are plain r²SCAN's. The spectrum is of independent electrons on a finer mesh, with the empty bands raised by HSE06's shift. Tauc's line is fitted where α is 30,000 to 200,000 per cm, and no gap is given where it ends well below the cells' lowest transitions. The index is at 633 nm, from ε∞ in a finite field, with that spectrum's dispersion.", "check_against_measurements": {"summary": "Against measurements on dense films and bulk glasses of oxides and oxynitrides, this method's mean error, and its root-mean-square error in a change, were: density 1% low and 5% (45 cases); Young's modulus 18% low and 21% (29 cases); index 1% high and 3% (34 cases); dielectric constant κ 3% low and 37% (76 cases); Tauc gap 13% low and 23% (31 cases, and 1 with no value). Over amorphous materials of all sorts, they were 1% high and 2% for 50 bond lengths, and 1% high and 13% for 53 coordination numbers. No formation energy or thermal conductivity was compared.", "properties": {"density": {"bar": "met", "least_change_taken_as_resolved": "12%"}, "Young's modulus": {"bar": "missed, with an error in a change of 21% (23% among films), against a bar of 11% and 64% for predicting no change", "least_change_taken_as_resolved": "26%"}, "refractive index": {"bar": "missed, with an error in a change of 4.1% among films, against a bar of 3.5% and 19% for predicting no change", "least_change_taken_as_resolved": "7%"}, "dielectric constant κ": {"bar": "missed, with an error in a change of 37% (45% among films), against a bar of 15% and 90% for predicting no change", "least_change_taken_as_resolved": "57%"}, "mean bond length": {"bar": "missed, with an error in a change of 2.7% among films, against a bar of 2% and 22% for predicting no change", "least_change_taken_as_resolved": "4%"}, "mean coordination number": {"bar": "missed, with an error in a change of 13% (15% among films), against a bar of 10% and 69% for predicting no change", "least_change_taken_as_resolved": "17%"}}}, "atoms_in_the_cell": {"Al": 6, "Ga": 19, "In": 5, "O": 56, "Zn": 11}, "density_g_per_cm3": 5.25, "youngs_modulus_gpa": 116.433, "mean_coordination": 4.61, "mean_bond_length_angstrom": 1.946, "formation_energy_ev_per_atom": -2.069, "bulk_modulus_gpa": 113.902, "shear_modulus_gpa": 43.784, "failures": [], "structure_from_the_learned_potential": {"cubic_cell_side_angstrom": 10.543, "positions_angstrom": {"Al": [[1.27, 9.548, 7.707], [9.284, 7.551, 3.512], [10.283, 6.096, 1.025], [5.205, 9.607, 5.126], [0.082, 0.763, 0.05], [7.168, 8.353, 7.665]], "Ga": [[1.962, 5.444, 3.008], [5.148, 2.099, 9.804], [5.871, 8.979, 2.117], [6.664, 5.877, 1.972], [5.715, 1.913, 6.755], [8.476, 2.34, 8.671], [6.205, 1.21, 2.729], [0.315, 4.439, 8.906], [7.127, 5.467, 6.764], [8.986, 2.635, 5.846], [3.683, 7.616, 1.197], [7.921, 5.424, 9.721], [7.932, 10.142, 4.91], [1.156, 1.879, 7.758], [4.274, 3.529, 1.974], [2.982, 0.207, 2.637], [4.512, 6.911, 6.982], [0.827, 9.023, 1.605], [9.401, 8.468, 9.762]], "In": [[0.615, 2.796, 2.717], [3.214, 1.527, 5.339], [2.079, 6.981, 9.182], [2.152, 7.829, 4.738], [0.4, 10.409, 4.767]], "O": [[0.196, 4.954, 2.342], [2.05, 5.736, 4.814], [0.169, 8.27, 8.506], [10.259, 3.471, 4.623], [9.978, 9.649, 0.543], [9.084, 4.036, 9.333], [5.505, 7.99, 8.092], [4.807, 0.268, 6.597], [0.549, 5.528, 7.442], [2.055, 8.346, 0.395], [7.849, 4.239, 5.529], [7.809, 9.102, 9.121], [10.016, 2.64, 7.4], [5.602, 5.892, 5.84], [4.441, 1.687, 2.318], [9.947, 6.675, 4.859], [9.133, 9.234, 3.886], [2.558, 3.797, 2.531], [3.473, 5.757, 7.938], [7.379, 4.714, 0.782], [4.817, 2.788, 8.119], [6.537, 5.175, 8.55], [6.96, 9.245, 6.177], [1.541, 0.459, 6.575], [5.791, 7.337, 1.271], [8.06, 6.328, 3.067], [4.599, 3.598, 0.184], [5.014, 2.72, 5.262], [9.994, 2.115, 1.171], [1.66, 3.191, 9.006], [0.792, 8.696, 6.09], [7.244, 2.698, 2.834], [2.78, 8.794, 8.259], [5.335, 4.89, 2.943], [3.756, 10.355, 4.29], [10.423, 7.473, 2.12], [3.16, 6.88, 2.846], [0.804, 5.659, 10.252], [8.172, 6.905, 7.334], [9.219, 0.924, 9.503], [7.506, 2.07, 7.089], [1.514, 9.275, 3.315], [8.954, 6.773, 10.492], [2.2, 2.989, 6.419], [9.194, 0.918, 5.188], [4.533, 0.372, 9.714], [4.089, 9.417, 1.666], [6.863, 10.415, 1.573], [1.68, 1.344, 3.772], [7.01, 2.061, 10.056], [3.648, 6.332, 10.482], [6.371, 0.346, 4.332], [1.653, 0.389, 1.188], [4.017, 8.084, 5.643], [1.18, 0.386, 9.076], [5.832, 8.386, 3.841]], "Zn": [[2.805, 10.221, 10.24], [9.207, 5.036, 4.135], [8.13, 2.888, 1.089], [1.033, 4.484, 5.864], [3.214, 3.84, 7.844], [4.927, 6.672, 4.104], [6.305, 3.732, 4.283], [4.858, 5.228, 9.579], [7.569, 0.122, 10.314], [4.523, 9.709, 8.176], [10.117, 7.112, 6.759]]}}, "structure_relaxed_by_dft": {"cubic_cell_side_angstrom": 10.515, "positions_angstrom": {"Al": [[1.278, 9.508, 7.683], [9.265, 7.521, 3.504], [10.23, 6.07, 1.028], [5.191, 9.577, 5.12], [0.084, 0.764, 0.046], [7.144, 8.315, 7.66]], "Ga": [[1.933, 5.443, 2.996], [5.138, 2.086, 9.778], [5.864, 8.99, 2.101], [6.63, 5.882, 1.951], [5.706, 1.897, 6.714], [8.449, 2.341, 8.646], [6.202, 1.24, 2.751], [0.322, 4.41, 8.9], [7.114, 5.447, 6.734], [8.973, 2.624, 5.822], [3.682, 7.608, 1.182], [7.888, 5.425, 9.676], [7.914, 10.092, 4.906], [1.149, 1.864, 7.744], [4.25, 3.542, 1.962], [2.984, 0.227, 2.631], [4.49, 6.874, 6.957], [0.826, 9.002, 1.602], [9.372, 8.452, 9.74]], "In": [[0.618, 2.782, 2.684], [3.198, 1.524, 5.336], [2.062, 6.94, 9.148], [2.152, 7.812, 4.722], [0.409, 10.387, 4.743]], "O": [[0.15, 4.923, 2.34], [2.057, 5.717, 4.809], [0.17, 8.246, 8.483], [10.248, 3.44, 4.6], [9.934, 9.634, 0.555], [9.058, 4.028, 9.338], [5.492, 7.93, 8.091], [4.788, 0.252, 6.586], [0.58, 5.529, 7.451], [2.049, 8.337, 0.373], [7.841, 4.228, 5.506], [7.773, 9.086, 9.102], [10.003, 2.677, 7.386], [5.587, 5.862, 5.8], [4.434, 1.698, 2.316], [9.918, 6.631, 4.846], [9.121, 9.206, 3.861], [2.529, 3.795, 2.506], [3.453, 5.721, 7.916], [7.331, 4.708, 0.763], [4.803, 2.759, 8.088], [6.507, 5.139, 8.507], [6.923, 9.189, 6.166], [1.543, 0.447, 6.554], [5.766, 7.35, 1.235], [8.029, 6.314, 3.053], [4.578, 3.59, 0.171], [4.98, 2.723, 5.234], [9.954, 2.109, 1.15], [1.667, 3.154, 9.026], [0.789, 8.667, 6.069], [7.251, 2.729, 2.853], [2.785, 8.733, 8.211], [5.299, 4.904, 2.926], [3.747, 10.323, 4.287], [10.411, 7.438, 2.122], [3.137, 6.882, 2.834], [0.795, 5.644, 10.246], [8.165, 6.875, 7.349], [9.218, 0.91, 9.439], [7.494, 2.062, 7.058], [1.517, 9.256, 3.307], [8.913, 6.766, 10.482], [2.184, 2.98, 6.416], [9.182, 0.89, 5.214], [4.529, 0.352, 9.703], [4.076, 9.421, 1.655], [6.873, 10.425, 1.582], [1.684, 1.354, 3.76], [7.002, 2.057, 10.029], [3.625, 6.298, 10.459], [6.357, 0.366, 4.354], [1.64, 0.412, 1.183], [4.019, 8.061, 5.617], [1.188, 0.36, 9.052], [5.825, 8.378, 3.822]], "Zn": [[2.8, 10.192, 10.217], [9.178, 4.992, 4.086], [8.11, 2.899, 1.084], [1.026, 4.476, 5.854], [3.207, 3.812, 7.839], [4.906, 6.665, 4.084], [6.271, 3.765, 4.284], [4.845, 5.215, 9.548], [7.569, 0.13, 10.292], [4.52, 9.662, 8.166], [10.098, 7.092, 6.739]]}}, "run_times": ["melt and quench on the learned potential PET-MAD-S 1.6 (with VASP's single points, to correct its pressure), 6 runs (97 to 104 atoms): 3,021 to 4,215 s each on 16 vCPUs (AMD EPYC).", "r²SCAN+rVV10 relaxation in VASP, 6 runs (97 to 104 atoms): 628 to 4,594 s each on 16 vCPUs (AMD EPYC, Intel Xeon).", "r²SCAN response to a field in VASP, 4 runs (97 to 104 atoms): 1,901 to 5,683 s each on 16 vCPUs (AMD EPYC, Intel Xeon).", "r²SCAN+rVV10 force constants in VASP, 4 runs (97 to 104 atoms): 1,554 to 2,408 s each on 16 vCPUs (AMD EPYC, Intel Xeon).", "r²SCAN+rVV10 elastic constants in VASP, 6 runs (97 to 104 atoms): 1,630 to 5,323 s each on 16 vCPUs (AMD EPYC, Intel Xeon).", "HSE06 levels in VASP, 4 runs (97 to 104 atoms): 337 to 433 s each on 16 vCPUs (AMD EPYC, Intel Xeon).", "r²SCAN optical spectrum in VASP, 4 runs (97 to 104 atoms): 1,195 to 2,348 s each on 16 vCPUs (AMD EPYC, Intel Xeon)."]}